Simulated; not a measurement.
{"material": "amorphous SiO₂/largely crystalline HfO₂ with an oxide layer of 75% Dy and 25% Cs", "family": "dipole layers between amorphous silica and largely crystalline hafnia", "design": {"dopant": "Dy", "codopant": "Cs", "share": 25}, "added_cations_1e14_per_cm2": {"Cs": 1.81, "Dy": 5.44}, "method": "Learned potentials made this structure. NEP89 quenched the two films, and PET-MAD relaxed them, and then, with every mass set to 25 u, melted the middle of the stack at 5000 K, held it at 3200 K for 4.5 ps, cooled it to 1400 K in 9 ps and then to 100 K, and relaxed it. r²SCAN in our DFT code at 500 eV (PAW, Γ point, dipole correction) then relaxed it for up to 12 steps, towards 0.12 eV/Å. Atoms tagged 0 stayed where the potentials put them, and those tagged 2 moved as one body. The undoped stacks' and crystalline oxides' values were calculated beforehand in our DFT code, with the same PAW files. A threshold shift is the vacuum step of a blank, which is the same stack with a layer of HfO₂, less this stack's. The learned potential is poor for open 4f shells, so it melted Y in place of Dy, and only the DFT relaxation tells the two apart. There Dy is trivalent, with its 4f electrons held in the core, so their levels are left out of the gap.", "check_against_measurements": "This method missed its check: for six elements, differences between mean shifts were 0.32 V off, where 0.25 was allowed and predicting no change gives 0.44. That supports a large change's direction, and not its size. The other quantities are unchecked. No measured shift was compared for Cs. Measured with Dy alone, in other stacks: about −0.25 V from a 1 nm cap, of which an unknown share reached the interface (Van Elshocht et al., Journal of Vacuum Science and Technology B 27, 209, 2009).", "limits": "There is no silicon channel, gate metal or fixed charge, and the layer was put at the interface by hand. The potentials have no explicit long-range electrostatics. PET-MAD's energies favour large dipoles more than r²SCAN's do, so it probably exaggerates differences between layers. The slab's free faces can set its gap. The melt's height is fixed by an assumed volume for each oxide, which the added thickness mostly repeats.", "note": "This is one small glass. Its step scatters from glass to glass by 0.6 to 1.2 V, depending on the layer, so only the mean of many is a prediction. A state's shares are as our DFT code divides it among the atoms, and another division would give other shares.", "caution": "Some of these results are doubtful; see the notes after them.", "zero_of_the_shifts": "The blank only adds HfO₂ to HfO₂, which should shift nothing, yet its vacuum step lies 0.26 ± 0.05 V from that of the stack with no layer, for an unknown cause. So the zero of these shifts is unsure by about that much, and those from the blank were mostly more negative than the measured ones.", "threshold_shift_of_all_cells_V": {"mean": -0.76, "standard_error": 0.079, "cells": 125, "mean_from_the_stack_with_no_layer": -0.489}, "r2SCAN": {"vacuum_step_hafnia_less_silica_eV": -0.851, "slab_gap_eV": 4.229, "highest_filled_state_shares": {"O": 0.95, "Si": 0.02, "Hf": 0.02, "Dy": 0.01, "Cs": 0.0}, "lowest_empty_state_shares": {"O": 0.41, "Si": 0.0, "Hf": 0.58, "Dy": 0.01, "Cs": 0.0}, "threshold_shift_V": -0.971, "largest_force_left_eV_per_angstrom": 0.049, "dopants": {"Cs": {"effective_coordination_number": 8.43, "oxygen_bond_angstrom": 3.328, "share_of_its_oxygens_on_Si": 0.95, "share_of_its_oxygens_on_Hf": 0.1}, "Dy": {"effective_coordination_number": 5.31, "oxygen_bond_angstrom": 2.25, "share_of_its_oxygens_on_Si": 0.42, "share_of_its_oxygens_on_Hf": 0.74}}, "Si_O_Si_bridges": 42, "oxygens_on_one_Si": 12, "O_O_bonds": 0}, "structure_from_the_learned_potentials": {"cell_angstrom": [10.5, 10.5, 30.0], "elements": "O O Si O O O O O O Si Si Si Si O O Si O Si O O O Si Si O O Si O O Si O O O O Si O Si Si O O Si O O O O O O O O Si O O O Si O O O O Si Si Si Si O Si Si O O O O O Si O O Hf O O Hf O Hf Hf O O O Hf Hf O O Hf O Hf O Hf O O O Hf O Hf O O O O O Hf O O O O O O O O O O O O O O O O Hf O O Hf Hf O O O Hf O O Hf Hf O O O Hf O O Hf Hf O Hf Hf Hf Dy Dy O O Dy Cs O O O O Dy O Dy Cs O O O Dy", "tags": "110010010100100011101110111010101001111001101001011001010110000100111010212121212121211122222212111112212222111211112111111211222211222212212122111111111111111111", "positions_angstrom": [[8.499, 7.447, 16.857], [4.284, 8.462, 10.093], [0.344, 5.976, 6.416], [9.718, 9.804, 5.604], [4.204, 2.713, 10.593], [4.152, 6.838, 8.102], [7.251, 0.693, 5.488], [9.484, 6.748, 10.858], [0.529, 8.757, 7.723], [6.933, 9.904, 11.448], [0.458, 9.596, 9.095], [3.5, 6.407, 6.676], [5.509, 5.671, 11.91], [6.832, 5.11, 6.966], [0.654, 3.058, 8.147], [5.507, 4.121, 6.834], [6.77, 10.478, 9.939], [9.216, 8.328, 11.149], [7.69, 5.708, 9.258], [6.113, 8.684, 8.108], [1.54, 2.561, 10.446], [5.411, 3.54, 9.944], [8.333, 5.65, 10.742], [4.323, 5.068, 6.219], [0.977, 0.298, 12.845], [1.924, 10.014, 11.803], [2.898, 4.145, 15.06], [5.189, 3.599, 8.342], [0.382, 2.073, 9.448], [5.562, 2.706, 5.962], [7.167, 5.642, 11.925], [8.28, 10.356, 7.692], [7.831, 0.341, 12.339], [6.818, 10.139, 8.375], [4.544, 0.043, 5.572], [2.869, 2.198, 11.357], [4.441, 4.094, 14.584], [5.455, 9.659, 12.121], [9.551, 9.161, 9.79], [5.759, 1.071, 6.126], [3.595, 9.379, 7.723], [4.851, 7.092, 12.206], [6.885, 3.017, 10.464], [9.48, 6.137, 7.345], [2.583, 2.847, 12.781], [8.721, 3.647, 7.696], [3.735, 7.748, 5.714], [1.474, 9.319, 10.348], [0.486, 8.895, 6.089], [9.438, 1.938, 10.217], [10.017, 8.67, 12.459], [1.92, 6.02, 6.893], [4.563, 8.34, 8.527], [9.184, 4.3, 10.819], [1.916, 9.595, 5.644], [5.117, 5.081, 10.465], [0.292, 7.362, 5.519], [4.364, 8.552, 11.7], [8.423, 2.868, 11.122], [8.717, 0.44, 6.22], [3.476, 9.358, 6.094], [0.119, 4.393, 5.937], [10.071, 3.192, 6.931], [7.561, 7.613, 15.506], [9.642, 1.796, 6.219], [0.574, 0.648, 8.719], [2.926, 8.824, 12.402], [3.051, 0.599, 11.328], [5.008, 4.665, 13.065], [8.234, 5.179, 7.833], [7.587, 8.412, 11.284], [5.866, 0.78, 7.722], [6.705, 5.836, 22.985], [1.572, 2.542, 16.666], [4.956, 6.949, 22.694], [4.926, 6.162, 17.184], [6.704, 4.463, 24.457], [8.978, 8.746, 20.69], [1.457, 3.172, 24.085], [8.849, 1.871, 18.137], [3.207, 4.463, 24.456], [5.349, 9.742, 19.264], [8.456, 8.422, 24.081], [9.155, 5.463, 16.512], [1.458, 9.677, 22.498], [10.115, 0.359, 20.918], [8.488, 4.997, 20.278], [0.759, 10.051, 17.99], [3.205, 5.836, 22.982], [3.205, 9.713, 24.457], [10.206, 0.589, 22.981], [10.206, 4.465, 24.458], [3.206, 2.022, 24.512], [6.706, 7.272, 24.51], [1.445, 10.069, 19.887], [1.457, 4.427, 22.501], [7.065, 3.18, 17.846], [5.448, 4.496, 18.247], [1.718, 4.369, 18.949], [6.725, 0.893, 20.934], [7.85, 8.959, 14.72], [8.454, 4.427, 22.502], [8.456, 3.172, 24.084], [9.875, 3.157, 20.481], [10.206, 2.024, 24.509], [3.205, 7.272, 24.507], [4.956, 1.7, 22.694], [10.206, 7.275, 24.509], [3.01, 6.108, 17.252], [7.951, 3.714, 16.088], [8.416, 2.844, 12.732], [8.454, 9.677, 22.497], [10.244, 5.793, 20.87], [1.31, 1.621, 19.297], [5.752, 1.71, 18.13], [3.267, 0.289, 20.788], [8.455, 6.951, 22.693], [3.908, 2.968, 20.294], [0.281, 8.385, 20.238], [4.874, 4.715, 20.256], [8.076, 7.268, 19.817], [6.614, 5.529, 20.951], [0.17, 1.263, 17.337], [6.705, 0.586, 22.984], [2.617, 8.457, 19.464], [0.148, 4.452, 15.442], [10.205, 9.715, 24.45], [1.457, 8.422, 24.081], [4.955, 9.674, 22.5], [1.457, 1.704, 22.694], [8.555, 1.517, 20.124], [1.398, 3.186, 20.422], [4.957, 4.425, 22.499], [6.707, 2.022, 24.51], [6.706, 9.713, 24.456], [4.956, 8.42, 24.083], [8.367, 4.888, 18.281], [8.456, 1.703, 22.693], [3.205, 0.586, 22.985], [1.702, 4.604, 16.84], [1.455, 6.952, 22.692], [5.021, 1.14, 19.893], [10.205, 5.837, 22.985], [4.957, 3.171, 24.083], [1.378, 6.638, 19.414], [6.968, 8.463, 18.336], [5.36, 2.78, 14.65], [6.064, 7.706, 16.278], [4.382, 8.318, 20.531], [4.962, 10.498, 15.012], [7.931, 6.145, 14.84], [5.291, 5.168, 15.478], [7.293, 3.207, 19.91], [8.267, 9.969, 19.349], [1.128, 2.621, 14.417], [5.327, 7.042, 18.969], [9.373, 10.256, 13.728], [1.826, 5.737, 10.408], [3.368, 5.944, 20.79], [10.257, 1.071, 15.37], [0.336, 5.985, 17.504], [7.201, 4.019, 14.119]]}, "structure_after_r2SCAN": {"cell_angstrom": [10.5, 10.5, 30.0], "elements": "O O Si O O O O O O Si Si Si Si O O Si O Si O O O Si Si O O Si O O Si O O O O Si O Si Si O O Si O O O O O O O O Si O O O Si O O O O Si Si Si Si O Si Si O O O O O Si O O Hf O O Hf O Hf Hf O O O Hf Hf O O Hf O Hf O Hf O O O Hf O Hf O O O O O Hf O O O O O O O O O O O O O O O O Hf O O Hf Hf O O O Hf O O Hf Hf O O O Hf O O Hf Hf O Hf Hf Hf Dy Dy O O Dy Cs O O O O Dy O Dy Cs O O O Dy", "tags": "110010010100100011101110111010101001111001101001011001010110000100111010212121212121211122222212111112212222111211112111111211222211222212212122111111111111111111", "positions_angstrom": [[9.302, 7.298, 16.751], [4.364, 8.413, 10.105], [0.344, 5.976, 6.416], [9.718, 9.804, 5.604], [4.449, 2.565, 10.546], [4.152, 6.838, 8.102], [7.251, 0.693, 5.488], [9.617, 6.781, 10.787], [0.529, 8.757, 7.723], [7.01, 9.875, 11.477], [0.458, 9.596, 9.095], [3.5, 6.407, 6.676], [5.7, 5.622, 11.891], [6.832, 5.11, 6.966], [0.654, 3.058, 8.147], [5.507, 4.121, 6.834], [6.812, 10.435, 9.957], [9.304, 8.336, 11.153], [7.736, 5.736, 9.258], [6.113, 8.684, 8.108], [1.751, 2.529, 10.35], [5.561, 3.508, 9.916], [8.473, 5.676, 10.693], [4.323, 5.068, 6.219], [1.152, 0.315, 12.682], [2.057, 9.945, 11.68], [3.452, 3.995, 15.001], [5.189, 3.599, 8.342], [0.51, 2.075, 9.438], [5.562, 2.706, 5.962], [7.354, 5.658, 11.91], [8.28, 10.356, 7.692], [7.918, 0.275, 12.397], [6.818, 10.139, 8.375], [4.544, 0.043, 5.572], [3.076, 2.079, 11.235], [4.973, 3.966, 14.526], [5.543, 9.592, 12.167], [9.561, 9.22, 9.813], [5.759, 1.071, 6.126], [3.595, 9.379, 7.723], [4.969, 7.013, 12.209], [7.065, 3.03, 10.386], [9.48, 6.137, 7.345], [2.882, 2.72, 12.67], [8.721, 3.647, 7.696], [3.735, 7.748, 5.714], [1.529, 9.233, 10.27], [0.486, 8.895, 6.089], [9.593, 1.938, 10.226], [10.168, 8.666, 12.423], [1.92, 6.02, 6.893], [4.563, 8.34, 8.527], [9.331, 4.331, 10.736], [1.916, 9.595, 5.644], [5.263, 5.035, 10.46], [0.292, 7.362, 5.519], [4.471, 8.48, 11.711], [8.587, 2.895, 11.063], [8.717, 0.44, 6.22], [3.476, 9.358, 6.094], [0.119, 4.393, 5.937], [10.071, 3.192, 6.931], [8.265, 7.476, 15.473], [9.642, 1.796, 6.219], [0.574, 0.648, 8.719], [2.999, 8.744, 12.343], [3.192, 0.477, 11.124], [5.296, 4.544, 12.998], [8.234, 5.179, 7.833], [7.68, 8.384, 11.324], [5.866, 0.78, 7.722], [7.661, 5.498, 22.881], [2.239, 2.309, 16.552], [5.913, 6.611, 22.59], [5.698, 5.907, 17.175], [7.66, 4.125, 24.353], [9.942, 8.447, 20.575], [2.414, 2.834, 23.981], [9.696, 1.607, 18.059], [4.163, 4.125, 24.352], [6.252, 9.451, 19.206], [9.413, 8.084, 23.976], [9.902, 5.304, 16.439], [2.415, 9.339, 22.394], [11.059, 0.045, 20.808], [9.439, 4.67, 20.194], [1.682, 9.757, 17.824], [4.161, 5.498, 22.878], [4.162, 9.375, 24.353], [11.162, 0.251, 22.877], [11.162, 4.127, 24.353], [4.163, 1.684, 24.407], [7.663, 6.934, 24.406], [2.372, 9.774, 19.716], [2.414, 4.089, 22.397], [7.941, 2.9, 17.775], [6.332, 4.228, 18.129], [2.514, 4.058, 18.838], [7.656, 0.583, 20.84], [8.402, 8.893, 14.78], [9.411, 4.089, 22.398], [9.413, 2.834, 23.98], [10.785, 2.841, 20.393], [11.163, 1.686, 24.405], [4.162, 6.934, 24.403], [5.913, 1.363, 22.59], [11.163, 6.937, 24.404], [3.782, 5.813, 17.316], [8.604, 3.587, 15.981], [8.676, 2.801, 12.656], [9.411, 9.339, 22.393], [11.196, 5.48, 20.768], [2.221, 1.32, 19.188], [6.623, 1.429, 18.048], [4.196, -0.032, 20.688], [9.412, 6.614, 22.589], [4.821, 2.689, 20.186], [1.233, 8.091, 20.087], [5.824, 4.434, 20.168], [9.014, 6.98, 19.729], [7.572, 5.226, 20.852], [0.96, 0.949, 17.236], [7.662, 0.248, 22.88], [3.556, 8.179, 19.292], [0.8, 4.271, 15.37], [11.162, 9.377, 24.346], [2.414, 8.084, 23.977], [5.912, 9.336, 22.396], [2.414, 1.366, 22.59], [9.466, 1.215, 20.052], [2.317, 2.878, 20.322], [5.913, 4.087, 22.395], [7.663, 1.684, 24.406], [7.663, 9.375, 24.352], [5.913, 8.082, 23.979], [9.256, 4.589, 18.199], [9.412, 1.365, 22.589], [4.162, 0.248, 22.881], [2.408, 4.376, 16.78], [2.412, 6.614, 22.588], [5.937, 0.854, 19.825], [11.162, 5.499, 22.881], [5.913, 2.833, 23.979], [2.319, 6.339, 19.307], [7.836, 8.172, 18.32], [5.92, 2.682, 14.59], [6.817, 7.462, 16.32], [5.253, 8.041, 20.466], [5.602, 10.406, 15.275], [8.612, 6.042, 14.751], [5.867, 5.077, 15.348], [8.18, 2.909, 19.837], [9.201, 9.678, 19.258], [1.614, 2.444, 14.377], [6.207, 6.721, 18.963], [9.641, 10.316, 13.659], [1.984, 5.76, 10.635], [4.288, 5.627, 20.693], [10.831, 0.856, 15.336], [1.102, 5.782, 17.441], [7.685, 4.046, 14.113]]}, "notes_on_the_results": {"known_limit": "Where our DFT code holds a lanthanide's 4f shell in the core, it uses pslibrary's PAW files with an added f projector. That projector was set by agreement with VASP, so a repeat in VASP isn't wholly independent. "}, "run_times": ["melt and quench of 2 cells with the learned potential PET-MAD, 64 runs (162 atoms): 1,912 to 5,877 s each on 4 vCPUs (AMD EPYC, Intel Xeon).", "r²SCAN relaxation in our DFT code, 126 runs (162 atoms): 134 to 1,678 s each on 16 vCPUs (AMD EPYC, Intel Xeon).", "HSE06 single point in our DFT code, 4 runs (162 atoms): 499 to 772 s each on 16 vCPUs (AMD EPYC)."]}